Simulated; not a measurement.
{"property": "hyperfine couplings of a paramagnetic defect, as ESR and ENDOR would see them", "host": "silicon", "formula": "Si", "defect": "Ga on a site of Si next to In on a site of Si", "symbol": "Ga_Si–In_Si", "charge": -1, "spin_S": "1/2", "method": "Every coupling is calculated by DFT, and not measured, in the plane-wave PAW program VASP 6.6.1 (a patched build), with the tensors as in Szász, Hornos, Marsman and Gali (Phys. Rev. B 88, 075202). Each is under its method's name: the screened hybrid HSE06; DD-PBE0, an unscreened hybrid with a share of 1/ε∞ = 0.089 of exact exchange (with ε∞ from HSE06 in our DFT code); the meta-GGA r²SCAN; or the GGA PBEsol. With less exact exchange a trapped carrier tends to spread further. The cell has 216 sites, on r²SCAN's lattice from our DFT code, with the Γ point alone, a cutoff of 280 eV and the PAW files Ga_GW, In and Si_GW. The starting structure and the spin came from an earlier search over sites, shapes and spins, in r²SCAN and HSE06 in our DFT code. HSE06 relaxed it at that spin, aiming at forces under 0.05 eV/Å. Each method was then made self-consistent at that one structure and spin, from HSE06's orbitals. To show the one k-point's error, which is probably smaller in the hybrids, PBEsol was also run on a 2×2×2 Monkhorst–Pack mesh. It leaves out the frozen core's polarisation at Ga, In and Si. No quadrupole coupling is given for In and Ga, as the field gradient there depends too much on the PAW file or on spin–orbit coupling. The calculation is scalar-relativistic, with no spin–orbit coupling, and so has no g shift and no orbital term. It has no vibrations either. Nuclear spins, moments and abundances are from EasySpin's table, after Stone (IAEA INDC(NDS)-0658 and 0650).", "lab_check": "For nuclei other than transition-metal guests' own, the method passed its check against 73 measured couplings of 45 centres: HSE06's median error in a coupling's size was 7%, with 65 within 30%. DD-PBE0's was 7%, r²SCAN's 10% and PBEsol's 19%. HSE06's median error in 16 measured quadrupole couplings' sizes was 8%, and 58 of 71 centres had the point group of their source's model. Signs weren't checked, and many of the measured values were read from abstracts or from others' tables. Another 8 measured centres have no finished calculation.", "known_error": "In tests in HSE06 on a few centres, the largest coupling of the atom with the most spin changed by up to 7% in a cell twice as large (5 centres, in SiC, AlN, Si₃N₄ and HfO₂), by up to 3% with a higher cutoff and finer grids (9 centres), and by under 1% when relaxed further (10). In the first two of those tests, weaker couplings changed by up to 11% and 6%. All of those were at the Γ point. For five more centres in smaller cells of InGaZnO₄, In₂O₃ and ZnO, three of them at a mean-value point, the higher cutoff and finer grids changed none by over 4%. In narrower gaps the spin reaches further, and the errors are larger: for Se⁺ in Si, in PBEsol, 512 sites on a mesh changed the nearest Si's coupling by about 20%, and a weaker one by over a factor of two. Each PAW file was tested on a few small radicals or free ions, against all-electron X2C in PySCF in the same functional, with the coupling's operator by our own code. Each isotope below has VASP's error in a for the worst test with s-like spin, and for the worst with pure p or d spin, whose a comes from polarisation alone, where there was such a test. Those errors are percentages of the all-electron HSE06 value, and a positive one lies on the side away from zero. With p or d spin, much of r²SCAN's and PBEsol's difference from HSE06 in a is this error in the core's treatment, so b and the atoms' spins compare the functionals more fairly. The field gradients weren't tested in that way. Quadrupole couplings of B, Zn, Ga, Ge and In may be somewhat off. Searching 61 defects again, with three times the random moves, found a lower state at 7 of their 183 stable charges (4%).", "definitions": "Couplings are for H = S·A·I, with the state's whole spin S, and include the sign of the isotope's magnetic moment. The isotropic part a is the contact term. The axial part b is half of the dipolar principal value of largest size, so an axial tensor has a + 2b along its axis and a − b across it. At g = 2, 28.0 MHz splits a line by 1 mT. Vzz is the electric field gradient's principal value of largest size, and η is |Vxx − Vyy|/|Vzz|. In the methods other than HSE06, b and Vzz are from the principal values whose axes lie nearest to HSE06's. An atom's spin is the net spin, in electrons, of all the space that is nearer to it than to any other atom, so a vacancy's is shared among its neighbours. The parts by angular momentum are those within its PAW sphere, which misses much of a diffuse orbital and can take in some of a neighbour's. Places are in Å from the defect's middle. They and the axes are in the Cartesian frame of the primitive cell below. A small v is a vacancy.", "structure_in_HSE06": {"in_words": "One Ga lies on a 4-fold site of Si, with 3 Si at 2.36 to 2.37 Å and 1 In at 2.68 Å. One In lies on a 4-fold site of Si, with 3 Si at 2.52 Å and 1 Ga at 2.68 Å. Those two atoms are 2.68 Å apart.", "atoms_as_element_x_y_z_spin": ["Ga 0.78 -0.77 -0.78 0.28", "In -0.78 0.77 0.78 0.23", "Si 2.02 0.81 -2.02 0.03", "Si -0.81 -2.02 -2.02 0.03", "Si 2.02 -2.02 0.81 0.03", "Si -2.19 -0.76 2.19 0.03", "Si -2.19 2.19 -0.76 0.03", "Si 0.76 2.19 2.19 0.03"]}, "spin_on_all_atoms_by_element": {"HSE06": {"Ga": 0.28, "In": 0.23, "Si": 0.49}, "DD-PBE0": {"Ga": 0.26, "In": 0.21, "Si": 0.53}, "r²SCAN": {"Ga": 0.27, "In": 0.21, "Si": 0.52}, "PBEsol": {"Ga": 0.23, "In": 0.19, "Si": 0.59}, "PBEsol on the mesh": {"Ga": 0.23, "In": 0.19, "Si": 0.58}}, "isotopes": {"¹¹⁵In": {"I": "9/2", "γ/2π_MHz/T": 9.386, "Q_barn": 0.77, "natural_abundance_percent": 95.71, "tests_on_radicals": {"with s-like spin": {"all_electron_a_in_HSE06_MHz": 3007, "VASP's_error_percent": {"HSE06": -1, "r²SCAN": 1, "PBEsol": 4}}, "with pure p spin": {"all_electron_a_in_HSE06_MHz": -489, "VASP's_error_percent": {"HSE06": 8, "r²SCAN": 53, "PBEsol": 2}}, "VASP's_error_in_b_in_HSE06_percent": 2}}, "⁶⁹Ga": {"I": "3/2", "γ/2π_MHz/T": 10.248, "Q_barn": 0.171, "natural_abundance_percent": 60.108, "tests_on_radicals": {"with s-like spin": {"all_electron_a_in_HSE06_MHz": 1783, "VASP's_error_percent": {"HSE06": 1, "r²SCAN": -4, "PBEsol": 1}}, "with pure p spin": {"all_electron_a_in_HSE06_MHz": -310, "VASP's_error_percent": {"HSE06": 6, "r²SCAN": 39, "PBEsol": 2}}, "VASP's_error_in_b_in_HSE06_percent": 3}}, "²⁹Si": {"I": "1/2", "γ/2π_MHz/T": -8.465, "natural_abundance_percent": 4.6832, "tests_on_radicals": {"with s-like spin": {"all_electron_a_in_HSE06_MHz": -416, "VASP's_error_percent": {"HSE06": 1, "r²SCAN": -5, "PBEsol": 2}}, "with pure p spin": {"all_electron_a_in_HSE06_MHz": -145, "VASP's_error_percent": {"HSE06": 3, "r²SCAN": -15, "PBEsol": 8}}, "VASP's_error_in_b_in_HSE06_percent": -1}}}, "about_the_shells": "No symmetry was imposed on the runs. The approximate point group has those of the crystal's operations that keep the nearby atoms within 0.07 Å (0.2 Å in a flexible network, if its bonds match), and the main spins and their couplings within 15%, in HSE06 or on a mesh if one was run. Spins and tensors are averaged over it, since the supercell and its k-point often have less symmetry than the defect. Where they split like nuclei by more than that, the group found is too low. A shell is the nuclei of one element that lie about as far from the defect's middle and whose principal values match within about 5% of the largest, by symmetry or by chance. Its values are their mean, and its place, neighbours and axis are those of one of them. Only the defect's own atoms, those with the most spin and the most strongly coupled are given, and none that lies nearly as close to the defect's image in the next cell. The values are for one frozen structure, whose spin can be gathered on fewer atoms than ESR finds. A real centre that hops or tunnels between like distortions shows their average, and one on another of the host's sites may differ.", "approximate_point_group": "C3v", "shells": [{"nucleus": "¹¹⁵In", "count": 1, "role": "the defect's own", "place_Å": "-0.78 0.77 0.78", "from_the_nearest_atom_with_the_most_spin_Å": 2.68, "neighbours": "3 Si at 2.52 Å and 1 Ga at 2.68 Å", "spin_on_each_atom": {"HSE06": 0.233, "DD-PBE0": 0.213, "r²SCAN": 0.214, "PBEsol": 0.187, "PBEsol on the mesh": 0.191}, "spin_in_its_sphere_in_HSE06": {"s": 0.014, "p": 0.243, "d": 0.014}, "isotropic_a_MHz": {"DD-PBE0": 87.0, "r²SCAN": 39.4}, "axial_b_MHz": {"HSE06": 132, "DD-PBE0": 122, "r²SCAN": 128, "PBEsol": 108, "PBEsol on the mesh": 109}, "principal_values_in_HSE06_MHz": [374, -21.9, -21.9], "axis_of_b_in_HSE06": "0.58 -0.58 -0.58"}, {"nucleus": "⁶⁹Ga", "count": 1, "role": "the defect's own and the one with the most spin in HSE06", "place_Å": "0.78 -0.77 -0.78", "neighbours": "3 Si at 2.36 to 2.37 Å and 1 In at 2.68 Å", "spin_on_each_atom": {"HSE06": 0.282, "DD-PBE0": 0.257, "r²SCAN": 0.267, "PBEsol": 0.225, "PBEsol on the mesh": 0.225}, "spin_in_its_sphere_in_HSE06": {"s": 0.007, "p": 0.214, "d": 0.01}, "isotropic_a_MHz": {"DD-PBE0": 21.5, "PBEsol": 30.7, "PBEsol on the mesh": 28.1}, "axial_b_MHz": {"HSE06": 83.8, "DD-PBE0": 77.6, "r²SCAN": 82.3, "PBEsol": 68.1, "PBEsol on the mesh": 67.5}, "principal_values_in_HSE06_MHz": [198, -53.3, -53.3], "axis_of_b_in_HSE06": "0.58 -0.58 -0.58"}, {"nucleus": "²⁹Si", "count": 3, "place_Å": "0.59 -3.35 -3.35", "from_the_nearest_atom_with_the_most_spin_Å": 3.65, "neighbours": "4 Si at 2.35 to 2.36 Å", "spin_on_each_atom": {"HSE06": 0.031, "DD-PBE0": 0.032, "r²SCAN": 0.032, "PBEsol": 0.032, "PBEsol on the mesh": 0.033}, "spin_in_its_sphere_in_HSE06": {"s": 0.003, "p": 0.011, "d": 0.001}, "isotropic_a_MHz": {"HSE06": -24.5, "DD-PBE0": -23.2, "r²SCAN": -27.0, "PBEsol": -22.4, "PBEsol on the mesh": -25.9}, "axial_b_MHz": {"HSE06": -3.86, "DD-PBE0": -3.89, "r²SCAN": -3.99, "PBEsol": -3.74, "PBEsol on the mesh": -3.7}, "principal_values_in_HSE06_MHz": [-32.2, -21.0, -20.2], "axis_of_b_in_HSE06": "0.59 -0.57 -0.57"}, {"nucleus": "²⁹Si", "count": 3, "place_Å": "-3.48 3.48 0.71", "from_the_nearest_atom_with_the_most_spin_Å": 6.19, "neighbours": "4 Si at 2.34 to 2.36 Å", "spin_on_each_atom": {"HSE06": 0.024, "DD-PBE0": 0.025, "r²SCAN": 0.025, "PBEsol": 0.025, "PBEsol on the mesh": 0.026}, "spin_in_its_sphere_in_HSE06": {"s": 0.002, "p": 0.008, "d": 0.001}, "isotropic_a_MHz": {"PBEsol": -12.1, "PBEsol on the mesh": -17.4}, "axial_b_MHz": {"HSE06": -3.03, "DD-PBE0": -3.13, "r²SCAN": -3.17, "PBEsol": -3.16, "PBEsol on the mesh": -2.95}, "principal_values_in_HSE06_MHz": [-20.6, -11.8, -11.3], "axis_of_b_in_HSE06": "0.58 -0.58 -0.57"}, {"nucleus": "²⁹Si", "count": 3, "place_Å": "4.72 -4.72 0.74", "from_the_nearest_atom_with_the_most_spin_Å": 5.78, "neighbours": "4 Si at 2.35 to 2.36 Å", "spin_on_each_atom": {"HSE06": 0.015, "DD-PBE0": 0.015, "r²SCAN": 0.016, "PBEsol": 0.016, "PBEsol on the mesh": 0.016}, "spin_in_its_sphere_in_HSE06": {"s": 0.001, "p": 0.005}, "isotropic_a_MHz": {"HSE06": -11.6, "DD-PBE0": -11.7, "r²SCAN": -13.5, "PBEsol": -13.3, "PBEsol on the mesh": -14.2}, "axial_b_MHz": {"HSE06": -1.85, "DD-PBE0": -1.91, "r²SCAN": -1.93, "PBEsol": -1.93, "PBEsol on the mesh": -1.68}, "principal_values_in_HSE06_MHz": [-15.3, -9.87, -9.55], "axis_of_b_in_HSE06": "0.63 -0.63 0.46"}, {"nucleus": "²⁹Si", "count": 3, "place_Å": "-2.19 -0.76 2.19", "from_the_nearest_atom_with_the_most_spin_Å": 4.2, "neighbours": "3 Si at 2.33 to 2.34 Å and 1 In at 2.52 Å", "spin_on_each_atom": {"HSE06": 0.031, "DD-PBE0": 0.032, "r²SCAN": 0.031, "PBEsol": 0.031, "PBEsol on the mesh": 0.031}, "spin_in_its_sphere_in_HSE06": {"s": 0.001, "p": 0.009, "d": 0.002}, "isotropic_a_MHz": {"HSE06": -6.74, "DD-PBE0": -5.98, "r²SCAN": -9.73, "PBEsol": -5.4, "PBEsol on the mesh": -6.51}, "axial_b_MHz": {"HSE06": -3.24, "DD-PBE0": -3.33, "r²SCAN": -3.34, "PBEsol": -3.3, "PBEsol on the mesh": -3.03}, "principal_values_in_HSE06_MHz": [-13.2, -3.81, -3.2], "axis_of_b_in_HSE06": "0.68 0.27 -0.68"}, {"nucleus": "²⁹Si", "count": 3, "place_Å": "-4.84 4.84 -0.62", "from_the_nearest_atom_with_the_most_spin_Å": 7.94, "neighbours": "4 Si at 2.35 to 2.36 Å", "spin_on_each_atom": {"HSE06": 0.012, "DD-PBE0": 0.012, "r²SCAN": 0.012, "PBEsol": 0.012, "PBEsol on the mesh": 0.013}, "spin_in_its_sphere_in_HSE06": {"s": 0.001, "p": 0.004}, "isotropic_a_MHz": {"HSE06": -8.51, "DD-PBE0": -8.28, "r²SCAN": -9.73, "PBEsol": -8.77, "PBEsol on the mesh": -11.2}, "axial_b_MHz": {"HSE06": -1.5, "DD-PBE0": -1.54, "r²SCAN": -1.55, "PBEsol": -1.52, "PBEsol on the mesh": -1.38}, "principal_values_in_HSE06_MHz": [-11.5, -7.15, -6.87], "axis_of_b_in_HSE06": "0.63 -0.63 0.44"}, {"nucleus": "²⁹Si", "count": 3, "caution": "Some of these results are doubtful; see the notes after them.", "place_Å": "2.02 -2.02 0.81", "from_the_nearest_atom_with_the_most_spin_Å": 2.37, "neighbours": "3 Si at 2.34 to 2.35 Å and 1 Ga at 2.37 Å", "spin_on_each_atom": {"HSE06": 0.026, "DD-PBE0": 0.028, "r²SCAN": 0.025, "PBEsol": 0.028, "PBEsol on the mesh": 0.028}, "spin_in_its_sphere_in_HSE06": {"p": 0.005, "d": 0.003}, "isotropic_a_MHz": {"HSE06": -1.85, "DD-PBE0": -1.28, "r²SCAN": -5.1, "PBEsol": -0.38, "PBEsol on the mesh": -3.54}, "axial_b_MHz": {"HSE06": -2.28, "DD-PBE0": -2.41, "r²SCAN": -2.29, "PBEsol": -2.5, "PBEsol on the mesh": -2.3}, "principal_values_in_HSE06_MHz": [-6.41, 0.82, 0.05], "axis_of_b_in_HSE06": "0.68 -0.68 0.28", "notes_on_the_results": {"caution": ["Between the one k-point and the mesh, PBEsol differs by over a third in this shell's largest hyperfine coupling, so every method is rough there."]}}], "agreement_between_methods": {"about": "Each is against HSE06. The overlap is 1 − Σ|s − s′|/Σ(|s| + |s′|) over all atoms, and is 1 where their spins are the same. The counts and the mean are over the shells above that have a principal value of 5 MHz or more in HSE06, and the mean is of the changes' sizes, in the principal value whose axis lies nearest to that of HSE06's largest.", "DD-PBE0": {"overlap_of_the_atoms'_spins": 0.96, "shells_with_the_same_sign_of_a": "8 of 8", "same_strongest_shell": true, "mean_change_in_the_largest_principal_value_percent": 5}, "r²SCAN": {"overlap_of_the_atoms'_spins": 0.96, "shells_with_the_same_sign_of_a": "8 of 8", "same_strongest_shell": true, "mean_change_in_the_largest_principal_value_percent": 19}, "PBEsol": {"overlap_of_the_atoms'_spins": 0.9, "shells_with_the_same_sign_of_a": "8 of 8", "same_strongest_shell": true, "mean_change_in_the_largest_principal_value_percent": 11}}, "host_crystal": {"space_group": "Fd-3m", "primitive_cell_Å": ["0.0000 2.7221 -2.7221", "-2.7221 -2.7221 0.0000", "0.0000 2.7221 2.7221"], "supercell_matrix": [[-3, -6, -3], [-3, 0, 3], [-3, 0, -3]], "nearest_image_Å": 16.3}, "run_times": ["a rough start in PBEsol or PBEsol+U, an HSE06 relaxation, and the couplings in HSE06 and then in the three other methods, and in PBEsol on a mesh, in VASP (216 atoms): 4,823 s on 32 vCPUs (AMD EPYC)."]}